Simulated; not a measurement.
{"formula": "Zn2SiO4", "space_group": "Pbca", "property": "electric field gradients and quadrupole couplings", "method": {"name": "r²SCAN", "program": "dft", "known_error": "In our tests on 74 crystals, 83 quadrupole couplings of various elements lay typically 10% from the measured ones, and within 25% four times in five, though small ones can be far off."}, "notes": ["The gradients are for atoms at rest. Vzz is the tensor's principal value of largest size. A coupling is the size of eQVzz/h, for the isotope's tabulated quadrupole moment Q (Stone, IAEA, INDC(NDS)-0833, 2021). A site's number counts its element's sites in the structure's order.", "The remaining notes are on the crystal's structure and ground state.", "The measured crystal that matches it was made under high pressure, and may be only metastable at normal pressure.", "A real form can lie above another if it is made at high pressure or temperature. DFT can also misrank two forms, as r²SCAN puts rutile above anatase, and hcp Co above bcc.", "The gap in r²SCAN is typically 20 to 30% too narrow, by our tests."], "caution": "Some of these results are doubtful; see the notes after them.", "structure": {"cell": {"a": 6.108, "b": 10.905, "c": 9.678}, "sites": [["Zn", "8c", 0.0563, 0.1594, 0.185], ["Zn", "8c", 0.1539, 0.5634, 0.9193], ["Si", "8c", 0.1371, 0.6246, 0.6196], ["O", "8c", 0.0758, 0.1359, 0.9814], ["O", "8c", 0.0971, 0.5132, 0.7301], ["O", "8c", 0.1495, 0.0987, 0.5231], ["O", "8c", 0.1686, 0.7511, 0.2148]], "relaxed_in": "r²SCAN", "starting_structure": "a measured one from the Crystallography Open Database"}, "values": {"sites": {"Zn1": {"Vzz_1e21_V_per_m2": 4.29, "asymmetry": 0.97, "isotope": "67Zn", "quadrupole_coupling_size_MHz": 12.7, "highest_NQR_line_MHz": 3.37}, "Zn2": {"Vzz_1e21_V_per_m2": -5.83, "asymmetry": 0.75, "Vzz_axis": "towards a neighbouring O", "isotope": "67Zn", "quadrupole_coupling_size_MHz": 17.2, "highest_NQR_line_MHz": 4.74}, "Si": {"Vzz_1e21_V_per_m2": 0.81, "asymmetry": 0.4}, "O1": {"Vzz_1e21_V_per_m2": -7.95, "asymmetry": 0.24, "isotope": "17O", "quadrupole_coupling_size_MHz": 4.92, "highest_NQR_line_MHz": 1.46}, "O2": {"Vzz_1e21_V_per_m2": -7.0, "asymmetry": 0.45, "isotope": "17O", "quadrupole_coupling_size_MHz": 4.33, "highest_NQR_line_MHz": 1.25}, "O3": {"Vzz_1e21_V_per_m2": -5.92, "asymmetry": 0.89, "isotope": "17O", "quadrupole_coupling_size_MHz": 3.66, "highest_NQR_line_MHz": 0.987}, "O4": {"Vzz_1e21_V_per_m2": -6.87, "asymmetry": 0.66, "isotope": "17O", "quadrupole_coupling_size_MHz": 4.25, "highest_NQR_line_MHz": 1.19}}}, "ground_state": {"method": "r²SCAN", "program": "dft", "energy_above_hull_meV_per_atom": 45, "magnetic_order": "none"}, "notes_on_the_results": {"notes": ["Where the asymmetry is near 1, Vzz's sign and axis say little.", "The remaining notes are on the crystal's structure and ground state.", "The crystal lies 45 meV per atom above another structure of this formula, a measured one (COD 9007627) in space group R-3."]}, "run_times": {"this_property": ["r²SCAN single point with electric field gradients (56 atoms, 60 k-points): 42 s on 16 vCPUs (Intel Xeon)."]}}